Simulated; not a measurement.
{"formula": "Ta2FePdSn2", "space_group": "I-42d", "property": "effective masses", "method": {"name": "r²SCAN without spin–orbit coupling or phonons, as the bare bands' conductivity masses, averaged over each edge's carriers at 300 K", "program": "The DFT code and BoltzTraP2 26.3.1", "known_error": "We have no test on the edges of a gap that may lie between d levels, whose masses depend strongly on the functional."}, "notes": ["A carrier's mass is the harmonic mean over directions.", "The distance to the next band is the least at one k-point, among the states within 0.1 eV of the edge.", "Spin–orbit coupling on its heavy atoms can change the masses markedly.", "Spin–orbit coupling splits a degenerate valence top, and can make the holes' density-of-states mass lighter.", "Coordinates of k are in the reciprocal axes of the conventional cell.", "The remaining notes are on the crystal's structure and ground state.", "r²SCAN puts the magnetic metals Cr, Fe and Co too low in energy beside many of their compounds, so one that has been made can seem unstable, most of all where that element is among its competing phases.", "In an intermetallic compound, boride, carbide or silicide of a transition metal, the gap in r²SCAN can be too wide as well as too narrow."], "values": {"electron_mass_mₑ": 1.0, "electron_masses_by_direction_mₑ": {"in the ab plane": 0.92, "along c": 1.2}, "electron_density_of_states_mass_mₑ": 1.5, "effective_density_of_conduction_states_at_300_K_per_cm3": 4.7e+19, "conduction_bottom_at": "near k = (0, 0, 0.81)", "distance_to_the_next_conduction_band_eV": 0.0, "hole_mass_mₑ": 1.8, "hole_masses_by_direction_mₑ": {"in the ab plane": 1.3, "along c": 12}, "hole_density_of_states_mass_mₑ": 6.1, "effective_density_of_valence_states_at_300_K_per_cm3": 3.8e+20, "valence_top_at": "zone-boundary point k = (0.5, 0.5, 0)", "distance_to_the_next_valence_band_eV": 0.0}, "structure": {"cell": {"a": 6.09, "c": 12.065}, "sites": [["Ta", "8d", 0.2307, 0.25, 0.125], ["Fe", "4a", 0, 0, 0], ["Pd", "4b", 0, 0, 0.5], ["Sn", "8d", 0.7572, 0.25, 0.125]], "relaxed_in": "r²SCAN", "starting_structure": "a calculated one from the Open Quantum Materials Database"}, "ground_state": {"method": "r²SCAN", "program": "dft", "energy_above_hull_meV_per_atom": 71, "magnetic_order": "none"}, "notes_on_the_results": {"notes": ["Two bands meet at the valence top, to within 5 meV."]}, "run_times": {"this_property": ["r²SCAN single point with band energies, 3 runs (12 atoms, 5×5×5 k-mesh): from 14 s (bands at 1 k-point) to 33 s (bands at 51 k-points) on 4 vCPUs (AMD EPYC), summing to 68 s.", "r²SCAN single point with band energies, 4 runs (12 atoms, 5×5×5 k-mesh): from 22 s (bands at 188 k-points) to 37 s (bands at 320 k-points) on 16 vCPUs (AMD EPYC), summing to 2.0 min.", "BoltzTraP2, band interpolation and Boltzmann transport (12 atoms, 8 bands, 465 irreducible k-points): 16 s on 4 vCPUs (AMD EPYC).", "Together these used 37 vCPU-minutes."]}}